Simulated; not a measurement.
{"formula": "AgGaGeSe4", "space_group": "I-4", "property": "Seebeck coefficient against doping and temperature", "of": {"carriers": "holes"}, "method": {"name": "Boltzmann equation at a constant relaxation time, on HSE06's bands with spin–orbit coupling, as our own script fitted them to its levels and r²SCAN's", "program": "The DFT code and BoltzTraP2 26.3.1", "known_error": "In our only tests with gaps over 1 eV in r²SCAN, on three oxides and TiCoSb, whose gaps reach 2.2 eV, it fell short of all 14 measured coefficients, typically by a third."}, "notes": ["BoltzTraP2 interpolated the bands from 270 k-points that symmetry leaves distinct, and misses further points near the edges by about 2 meV.", "Each mass is that of one parabolic band with as many holes and the same conductivity or Seebeck coefficient.", "The values without an axis are for grains of all orientations side by side.", "While one sign of carrier conducts, the coefficient depends on how the relaxation time changes with energy, and not on its length. The second set of values has scattering in proportion to the density of states, which in doped crystals missed measurements by more, nearly always falling short, and sometimes had the wrong sign.", "Doping only moves the Fermi level in the static crystal's bands, which is crude at 10²¹ per cm³. Phonon drag and polarons are left out, and whether the crystal can be so doped or so heated isn't calculated.", "The remaining notes are on the crystal's structure and ground state.", "r²SCAN+rVV10 puts Cu's and Ag's filled d levels too high, so such a compound's gap is typically 0.6 to 1.1 eV too narrow, and can close."], "caution": "Some of these results are doubtful; see the notes after them.", "values": {"net_doping_per_cm3": [1e+18, 1e+19, 1e+20, 1e+21], "seebeck_coefficient_microvolt_per_K": {"300 K": [498, 317, 198, 109], "600 K": [708, 512, 325, 159], "900 K": [772, 574, 378, 190]}, "seebeck_coefficient_with_scattering_by_density_of_states_microvolt_per_K": {"300 K": [338, 154, 38, 20], "600 K": [517, 321, 145, 50], "900 K": [624, 426, 236, 92]}, "seebeck_coefficient_by_axis_microvolt_per_K": {"a": {"300 K": [490, 310, 197, 111], "600 K": [708, 511, 325, 159], "900 K": [772, 574, 377, 189]}, "c": {"300 K": [518, 333, 200, 104], "600 K": [710, 513, 325, 159], "900 K": [774, 576, 380, 192]}}, "conductivity_over_relaxation_time_1e18_per_ohm_m_s": {"300 K": [0.035, 0.33, 2.7, 23], "600 K": [0.023, 0.23, 2.2, 18], "900 K": [0.017, 0.17, 1.7, 15]}, "conductivity_over_relaxation_time_by_axis_1e18_per_ohm_m_s": {"a": {"300 K": [0.038, 0.36, 2.9, 24], "600 K": [0.024, 0.24, 2.3, 20], "900 K": [0.018, 0.18, 1.8, 16]}, "c": {"300 K": [0.028, 0.27, 2.4, 20], "600 K": [0.02, 0.2, 1.9, 16], "900 K": [0.015, 0.15, 1.5, 13]}}, "fermi_level_below_the_valence_band_top_eV": {"300 K": [-0.07, 0.0, 0.07, 0.18], "600 K": [-0.25, -0.13, 0.0, 0.14], "900 K": [-0.46, -0.28, -0.1, 0.1]}, "conductivity_mass_in_electron_masses": {"300 K": [0.81, 0.85, 1.0, 1.2], "600 K": [1.2, 1.2, 1.3, 1.5], "900 K": [1.6, 1.7, 1.7, 1.9]}, "seebeck_mass_in_electron_masses": {"300 K": [1.0, 1.2, 2.0, 4.0], "600 K": [2.6, 2.7, 2.9, 3.3], "900 K": [2.9, 2.9, 2.9, 2.9]}, "highest_power_factor_over_relaxation_time_1e10_W_per_m_K2_s": {"300 K": 27, "600 K": 47, "900 K": 54}, "doping_at_that_power_factor_per_cm3": {"300 K": 1e+21, "600 K": 1e+21, "900 K": 1e+21}, "seebeck_coefficient_at_that_power_factor_microvolt_per_K": {"300 K": 109, "600 K": 162, "900 K": 190}, "gap_of_these_bands_eV": 2.09}, "structure": {"cell": {"a": 5.765, "c": 10.458}, "sites": [["Ag", "2a", 0, 0, 0], ["Ga", "2c", 0, 0.5, 0.25], ["Ge", "2b", 0, 0, 0.5], ["Se", "8g", 0.2207, 0.2409, 0.6383]], "relaxed_in": "r²SCAN+rVV10", "starting_structure": "a calculated one, made by putting other elements into a structure from the Materials Project or the Crystallography Open Database and relaxing it with the learned potential PET-OMat"}, "ground_state": {"method": "r²SCAN+rVV10", "program": "dft", "energy_above_hull_meV_per_atom": 0, "magnetic_order": "none"}, "notes_on_the_results": {"notes": ["The bands are r²SCAN's, corrected by a fit to HSE06's own levels at 36 k-points. Near the edges the fit misses a point that is left out of it by about 3 meV, on average.", "The bands have a gap of 2.09 eV, against a gap of 1.59 eV in r²SCAN with spin–orbit coupling.", "Within 0.3 eV of their top, the valence bands have maxima at Γ (one valley) and at Γ (one valley, 0.09 eV lower).", "The highest power factor is sought among the dopings of 10¹⁷ to 10²¹ per cm³ that give the coefficient the carriers' own sign, and leave the Fermi level within 0.5 eV of the gap. At 300 and 900 K it is still rising at one of those limits."]}, "run_times": {"this_property": ["r²SCAN single point, 2 runs (7 atoms): 10 s (4×4×4 k-mesh) and 19 s (245 k-points) on 4 vCPUs (AMD EPYC).", "r²SCAN single point with band energies, 3 runs (7 atoms, 4×4×4 k-mesh): from 12 s (bands at 13 k-points) to 22 s (bands at 62 k-points) on 4 vCPUs (AMD EPYC), summing to 46 s.", "r²SCAN+SOC single point with band energies, 5 runs (7 atoms, 4×4×4 k-mesh): from 14 s (bands at 30 k-points) to 30 s (bands at 124 k-points) on 16 vCPUs (AMD EPYC), summing to 1.8 min.", "r²SCAN+SOC single point with band energies, 3 runs (7 atoms, 4×4×4 k-mesh): from 19 s (bands at 6 k-points) to 20 s (bands at 3 k-points) on 4 vCPUs (AMD EPYC), summing to 58 s.", "Gaussian-process model of a hybrid's correction to the bands, 3 runs: 1 to 2 s each on 4 vCPUs (AMD EPYC), summing to 4 s.", "HSE06+SOC single point with band energies, 2 runs (7 atoms, 3×3×3 k-mesh, light settings): 61 s (bands at 12 k-points) and 1.9 min (bands at 18 k-points) on 16 vCPUs (AMD EPYC).", "BoltzTraP2, band interpolation and Boltzmann transport (7 atoms, 10 bands, 270 irreducible k-points): 13 s on 4 vCPUs (AMD EPYC).", "BoltzTraP2, band interpolation and search for valleys (7 atoms, 10 bands, 270 irreducible k-points): 11 s on 4 vCPUs (AMD EPYC).", "Together these used 86 vCPU-minutes."]}}